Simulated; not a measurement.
{"series": "a molecule that passivates one dangling bond and frees an H atom (at H101, a dangling bond on Ge, backed by three Ge) in a stack of GeO₂ on Ge(001), by the molecule", "what_changes": "the molecule", "about": "These values are gathered from the members' own records, and the series may have further members that aren't given here. A pair of members is compared in the methods that have both. The methods disagree on it if two put it in opposite orders, each by more than any stated margin, and it's otherwise too close to tell if one is within that margin. Signs are counted likewise. A percentage is null where the mean size is within the margin. Agreement between methods doesn't show that they're right.", "quantities": [{"quantity": "the reaction energy, in eV", "methods_and_checks": ["Plane-wave PAW DFT, with waves that fade out about a cutoff of 510 eV and end at 561, the one k-point (¼, ¼, ¼) and 0.01 eV of Gaussian smearing. A learned potential proposed each route, and r²SCAN and HSE06 each relaxed its ends and its elastic band, unless a member's note says otherwise. The other hybrids are single points on HSE06's path, and the other functionals on r²SCAN's. Each member has its own lowest route, so the partner atoms can differ, as well as what the series changes. A route has a start and an end. Each is this route's own local minimum, with the reactants or the products side by side, and their lowest form can lie well under it. A site alone was relaxed once from the clean stack's structure, with no search for lower forms. Against 10 measured activation energies of H₂'s reaction with dangling bonds and of the H's loss, with zero-point terms, HSE06 was 0.35 eV off on average (16% of their size). That missed our marks, but beat predicting no change between like cases. The others' mean misses were: HISS 0.36 eV (17%), r²SCAN 0.39 eV (18%). At the Si and Ge of a channel, its barriers counted from H₂ in the gas were on average 0.33 eV too low (21%), and its energies to free an H atom 0.48 eV too high (18%). Some of the measured barriers count from H₂ dissolved in the oxide, which could move that first error by 0.1 eV (6%) either way. Those are all in Si, SiGe, SiC or SiO₂, and no other material's, passivant's or step's energy was checked."], "members": [{"member": "HCl", "note": "In r²SCAN the H that is given off ends bonded to Ge12, and not as a free atom. In r²SCAN the program warned that an end may lie above its minimum, which would make the barrier from it too low. In r²SCAN the path from the end has to climb at least 0.84 eV out of a well past the top, which is more than its barrier. So no rate is given that way. In r²SCAN the path passes a well of at least 0.84 eV, so it is more than one step, and only one of its tops was climbed. In r²SCAN the path dips at least 0.84 eV under its start on that side of the top, so the barrier from that dip is higher. The hybrids' values are single points on r²SCAN's path. In r²SCAN another route's start, with the reactants placed otherwise, lies 1.31 eV under this one's, so the barrier from there is that much higher.", "HSE06": 0.01, "HISS": 0.09, "LC-ωPBE": 0.08, "r²SCAN": 0.01, "r²SCAN+rVV10": 0.01, "RPBE": -0.11}, {"member": "HF", "note": "In HSE06 and r²SCAN the H that is given off ends bonded to Ge11, and not as a free atom.", "HSE06": 1.16, "HISS": 1.17, "LC-ωPBE": 1.05, "r²SCAN": 1.09, "r²SCAN+rVV10": 1.11, "RPBE": 1.1}, {"member": "H₂", "note": "In HSE06 and r²SCAN the H that is given off ends bonded to Ge11, and not as a free atom. In r²SCAN another route's start, with the reactants placed otherwise, lies 0.29 eV under this one's, so the barrier from there is that much higher.", "HSE06": 0.69, "HISS": 0.75, "LC-ωPBE": 0.75}, {"member": "H₂O", "note": "In HSE06 and r²SCAN the end lies under 0.03 eV below the top, and so is hardly a minimum. In HSE06 the path from the end has to climb at least 0.54 eV out of a well past the top, which is more than its barrier. So no rate is given that way. In HSE06 the path passes a well of at least 0.54 eV, so it is more than one step, and only one of its tops was climbed. In r²SCAN the path from the end has to climb at least 0.56 eV out of a well past the top, which is more than its barrier. So no rate is given that way. In r²SCAN the path passes a well of at least 0.56 eV, so it is more than one step, and only one of its tops was climbed.", "HSE06": 1.68, "HISS": 1.62, "LC-ωPBE": 1.42, "r²SCAN": 1.62, "r²SCAN+rVV10": 1.61, "RPBE": 1.87}, {"member": "NH₃", "note": "In HSE06 and r²SCAN the step between the relaxed ends differs from its name, as Ge6–N194 is bonded at both ends. In HSE06 and r²SCAN the H that is given off ends bonded to Ge128, and not as a free atom. In HSE06 and r²SCAN the program warned that an end may lie above its minimum, which would make the barrier from it too low. In HSE06 and r²SCAN an atom over 5 Å away moves by over 0.4 Å between the ends, so the energies may include a change in the stack itself.", "HSE06": 0.31, "HISS": 0.03, "LC-ωPBE": -0.58}], "agreement": {"margin": 0.05, "all methods": {"on_each_member's_sign": {"agree": 3, "disagree": 2}, "on_each_pair's_order": {"agree": 9, "disagree": 1}}, "HISS against HSE06": {"on_each_member's_sign": {"agree": 3, "disagree": 0, "too_close_to_tell": 2}, "on_each_pair's_order": {"agree": 9, "disagree": 1}, "mean_difference": -0.038, "mean_absolute_difference_as_percent_of_the_mean_size": 12.7, "mean_absolute_difference_in_changes_between_members_as_percent_of_their_mean_size": 20.0}, "LC-ωPBE against HSE06": {"on_each_member's_sign": {"agree": 3, "disagree": 1, "too_close_to_tell": 1}, "on_each_pair's_order": {"agree": 9, "disagree": 1}, "mean_difference": -0.226, "mean_absolute_difference_as_percent_of_the_mean_size": 36.1, "mean_absolute_difference_in_changes_between_members_as_percent_of_their_mean_size": 53.5}, "r²SCAN against HSE06": {"on_each_member's_sign": {"agree": 2, "disagree": 0, "too_close_to_tell": 1}, "on_each_pair's_order": {"agree": 3, "disagree": 0}, "mean_difference": -0.0433, "mean_absolute_difference_as_percent_of_the_mean_size": 4.6, "mean_absolute_difference_in_changes_between_members_as_percent_of_their_mean_size": 4.2}, "r²SCAN+rVV10 against HSE06": {"on_each_member's_sign": {"agree": 2, "disagree": 0, "too_close_to_tell": 1}, "on_each_pair's_order": {"agree": 3, "disagree": 0}, "mean_difference": -0.04, "mean_absolute_difference_as_percent_of_the_mean_size": 4.2, "mean_absolute_difference_in_changes_between_members_as_percent_of_their_mean_size": 4.2}, "RPBE against HSE06": {"on_each_member's_sign": {"agree": 2, "disagree": 0, "too_close_to_tell": 1}, "on_each_pair's_order": {"agree": 3, "disagree": 0}, "mean_difference": 0.00333, "mean_absolute_difference_as_percent_of_the_mean_size": 13.0, "mean_absolute_difference_in_changes_between_members_as_percent_of_their_mean_size": 18.6}}}, {"quantity": "the reaction energy between the separated reactants and products, in eV", "methods_and_checks": ["Plane-wave PAW DFT, with waves that fade out about a cutoff of 510 eV and end at 561, the one k-point (¼, ¼, ¼) and 0.01 eV of Gaussian smearing. A learned potential proposed each route, and r²SCAN and HSE06 each relaxed its ends and its elastic band, unless a member's note says otherwise. The other hybrids are single points on HSE06's path, and the other functionals on r²SCAN's. Each member has its own lowest route, so the partner atoms can differ, as well as what the series changes. A route has a start and an end. Each is this route's own local minimum, with the reactants or the products side by side, and their lowest form can lie well under it. A site alone was relaxed once from the clean stack's structure, with no search for lower forms. Against 10 measured activation energies of H₂'s reaction with dangling bonds and of the H's loss, with zero-point terms, HSE06 was 0.35 eV off on average (16% of their size). That missed our marks, but beat predicting no change between like cases. The others' mean misses were: HISS 0.36 eV (17%), r²SCAN 0.39 eV (18%). At the Si and Ge of a channel, its barriers counted from H₂ in the gas were on average 0.33 eV too low (21%), and its energies to free an H atom 0.48 eV too high (18%). Some of the measured barriers count from H₂ dissolved in the oxide, which could move that first error by 0.1 eV (6%) either way. Those are all in Si, SiGe, SiC or SiO₂, and no other material's, passivant's or step's energy was checked."], "members": [{"member": "HCl", "note": "In r²SCAN the H that is given off ends bonded to Ge12, and not as a free atom. In r²SCAN the program warned that an end may lie above its minimum, which would make the barrier from it too low. In r²SCAN the path from the end has to climb at least 0.84 eV out of a well past the top, which is more than its barrier. So no rate is given that way. In r²SCAN the path passes a well of at least 0.84 eV, so it is more than one step, and only one of its tops was climbed. In r²SCAN the path dips at least 0.84 eV under its start on that side of the top, so the barrier from that dip is higher. The hybrids' values are single points on r²SCAN's path. In r²SCAN another route's start, with the reactants placed otherwise, lies 1.31 eV under this one's, so the barrier from there is that much higher.", "HSE06": 1.91, "HISS": 1.8, "LC-ωPBE": 1.68, "r²SCAN": 1.8, "r²SCAN+rVV10": 1.56, "RPBE": 2.5}, {"member": "HF", "note": "In HSE06 and r²SCAN the H that is given off ends bonded to Ge11, and not as a free atom.", "HSE06": 1.4, "HISS": 1.29, "LC-ωPBE": 1.1, "r²SCAN": 1.29, "r²SCAN+rVV10": 1.2, "RPBE": 1.71}, {"member": "H₂", "note": "In HSE06 and r²SCAN the H that is given off ends bonded to Ge11, and not as a free atom. In r²SCAN another route's start, with the reactants placed otherwise, lies 0.29 eV under this one's, so the barrier from there is that much higher.", "HSE06": 1.45, "HISS": 1.34, "LC-ωPBE": 1.22, "r²SCAN": 1.57, "r²SCAN+rVV10": 1.54, "RPBE": 1.79}], "agreement": {"margin": 0.05, "all methods": {"on_each_member's_sign": {"agree": 3, "disagree": 0}, "on_each_pair's_order": {"agree": 1, "disagree": 0, "too_close_to_tell": 2}}, "HISS against HSE06": {"on_each_member's_sign": {"agree": 3, "disagree": 0}, "on_each_pair's_order": {"agree": 2, "disagree": 0, "too_close_to_tell": 1}, "mean_difference": -0.11, "mean_absolute_difference_as_percent_of_the_mean_size": 6.9, "mean_absolute_difference_in_changes_between_members_as_percent_of_their_mean_size": 0.0}, "LC-ωPBE against HSE06": {"on_each_member's_sign": {"agree": 3, "disagree": 0}, "on_each_pair's_order": {"agree": 2, "disagree": 0, "too_close_to_tell": 1}, "mean_difference": -0.253, "mean_absolute_difference_as_percent_of_the_mean_size": 16.0, "mean_absolute_difference_in_changes_between_members_as_percent_of_their_mean_size": 13.7}, "r²SCAN against HSE06": {"on_each_member's_sign": {"agree": 3, "disagree": 0}, "on_each_pair's_order": {"agree": 2, "disagree": 0, "too_close_to_tell": 1}, "mean_difference": -0.0333, "mean_absolute_difference_as_percent_of_the_mean_size": 7.1, "mean_absolute_difference_in_changes_between_members_as_percent_of_their_mean_size": 45.1}, "r²SCAN+rVV10 against HSE06": {"on_each_member's_sign": {"agree": 3, "disagree": 0}, "on_each_pair's_order": {"agree": 1, "disagree": 0, "too_close_to_tell": 2}, "mean_difference": -0.153, "mean_absolute_difference_as_percent_of_the_mean_size": 13.4, "mean_absolute_difference_in_changes_between_members_as_percent_of_their_mean_size": 86.3}, "RPBE against HSE06": {"on_each_member's_sign": {"agree": 3, "disagree": 0}, "on_each_pair's_order": {"agree": 2, "disagree": 0, "too_close_to_tell": 1}, "mean_difference": 0.413, "mean_absolute_difference_as_percent_of_the_mean_size": 26.1, "mean_absolute_difference_in_changes_between_members_as_percent_of_their_mean_size": 54.9}}}, {"quantity": "the barrier from the start, in eV", "methods_and_checks": ["Plane-wave PAW DFT, with waves that fade out about a cutoff of 510 eV and end at 561, the one k-point (¼, ¼, ¼) and 0.01 eV of Gaussian smearing. A learned potential proposed each route, and r²SCAN and HSE06 each relaxed its ends and its elastic band, unless a member's note says otherwise. The other hybrids are single points on HSE06's path, and the other functionals on r²SCAN's. Each member has its own lowest route, so the partner atoms can differ, as well as what the series changes. A route has a start and an end. Each is this route's own local minimum, with the reactants or the products side by side, and their lowest form can lie well under it. A site alone was relaxed once from the clean stack's structure, with no search for lower forms. Against 10 measured activation energies of H₂'s reaction with dangling bonds and of the H's loss, with zero-point terms, HSE06 was 0.35 eV off on average (16% of their size). That missed our marks, but beat predicting no change between like cases. The others' mean misses were: HISS 0.36 eV (17%), r²SCAN 0.39 eV (18%). At the Si and Ge of a channel, its barriers counted from H₂ in the gas were on average 0.33 eV too low (21%), and its energies to free an H atom 0.48 eV too high (18%). Some of the measured barriers count from H₂ dissolved in the oxide, which could move that first error by 0.1 eV (6%) either way. Those are all in Si, SiGe, SiC or SiO₂, and no other material's, passivant's or step's energy was checked."], "members": [{"member": "HF", "note": "In HSE06 and r²SCAN the H that is given off ends bonded to Ge11, and not as a free atom.", "HSE06": 1.63, "HISS": 1.8, "LC-ωPBE": 1.93, "r²SCAN": 1.56, "r²SCAN+rVV10": 1.58, "RPBE": 1.41}, {"member": "H₂", "note": "In HSE06 and r²SCAN the H that is given off ends bonded to Ge11, and not as a free atom. In r²SCAN another route's start, with the reactants placed otherwise, lies 0.29 eV under this one's, so the barrier from there is that much higher.", "HSE06": 0.8, "HISS": 0.95, "LC-ωPBE": 1.11, "r²SCAN": 0.77, "r²SCAN+rVV10": 0.78, "RPBE": 0.71}, {"member": "H₂O", "note": "In HSE06 and r²SCAN the end lies under 0.03 eV below the top, and so is hardly a minimum. In HSE06 the path from the end has to climb at least 0.54 eV out of a well past the top, which is more than its barrier. So no rate is given that way. In HSE06 the path passes a well of at least 0.54 eV, so it is more than one step, and only one of its tops was climbed. In r²SCAN the path from the end has to climb at least 0.56 eV out of a well past the top, which is more than its barrier. So no rate is given that way. In r²SCAN the path passes a well of at least 0.56 eV, so it is more than one step, and only one of its tops was climbed.", "HSE06": 1.7, "HISS": 1.67, "LC-ωPBE": 1.51, "r²SCAN": 1.64, "r²SCAN+rVV10": 1.63, "RPBE": 1.87}, {"member": "NH₃", "note": "In HSE06 and r²SCAN the step between the relaxed ends differs from its name, as Ge6–N194 is bonded at both ends. In HSE06 and r²SCAN the H that is given off ends bonded to Ge128, and not as a free atom. In HSE06 and r²SCAN the program warned that an end may lie above its minimum, which would make the barrier from it too low. In HSE06 and r²SCAN an atom over 5 Å away moves by over 0.4 Å between the ends, so the energies may include a change in the stack itself.", "HSE06": 1.42, "HISS": 1.36, "LC-ωPBE": 0.94}], "agreement": {"margin": 0.05, "all methods": {"on_each_member's_sign": {"agree": 4, "disagree": 0}, "on_each_pair's_order": {"agree": 4, "disagree": 2}}, "HISS against HSE06": {"on_each_member's_sign": {"agree": 4, "disagree": 0}, "on_each_pair's_order": {"agree": 5, "disagree": 1}, "mean_difference": 0.0575, "mean_absolute_difference_as_percent_of_the_mean_size": 7.4, "mean_absolute_difference_in_changes_between_members_as_percent_of_their_mean_size": 29.9}, "LC-ωPBE against HSE06": {"on_each_member's_sign": {"agree": 4, "disagree": 0}, "on_each_pair's_order": {"agree": 4, "disagree": 2}, "mean_difference": -0.015, "mean_absolute_difference_as_percent_of_the_mean_size": 23.1, "mean_absolute_difference_in_changes_between_members_as_percent_of_their_mean_size": 98.3}, "r²SCAN against HSE06": {"on_each_member's_sign": {"agree": 3, "disagree": 0}, "on_each_pair's_order": {"agree": 3, "disagree": 0}, "mean_difference": -0.0533, "mean_absolute_difference_as_percent_of_the_mean_size": 3.9, "mean_absolute_difference_in_changes_between_members_as_percent_of_their_mean_size": 4.4}, "r²SCAN+rVV10 against HSE06": {"on_each_member's_sign": {"agree": 3, "disagree": 0}, "on_each_pair's_order": {"agree": 2, "disagree": 0, "too_close_to_tell": 1}, "mean_difference": -0.0467, "mean_absolute_difference_as_percent_of_the_mean_size": 3.4, "mean_absolute_difference_in_changes_between_members_as_percent_of_their_mean_size": 5.6}, "RPBE against HSE06": {"on_each_member's_sign": {"agree": 3, "disagree": 0}, "on_each_pair's_order": {"agree": 3, "disagree": 0}, "mean_difference": -0.0467, "mean_absolute_difference_as_percent_of_the_mean_size": 11.6, "mean_absolute_difference_in_changes_between_members_as_percent_of_their_mean_size": 43.3}}}, {"quantity": "the reverse barrier, in eV", "methods_and_checks": ["Plane-wave PAW DFT, with waves that fade out about a cutoff of 510 eV and end at 561, the one k-point (¼, ¼, ¼) and 0.01 eV of Gaussian smearing. A learned potential proposed each route, and r²SCAN and HSE06 each relaxed its ends and its elastic band, unless a member's note says otherwise. The other hybrids are single points on HSE06's path, and the other functionals on r²SCAN's. Each member has its own lowest route, so the partner atoms can differ, as well as what the series changes. A route has a start and an end. Each is this route's own local minimum, with the reactants or the products side by side, and their lowest form can lie well under it. A site alone was relaxed once from the clean stack's structure, with no search for lower forms. Against 10 measured activation energies of H₂'s reaction with dangling bonds and of the H's loss, with zero-point terms, HSE06 was 0.35 eV off on average (16% of their size). That missed our marks, but beat predicting no change between like cases. The others' mean misses were: HISS 0.36 eV (17%), r²SCAN 0.39 eV (18%). At the Si and Ge of a channel, its barriers counted from H₂ in the gas were on average 0.33 eV too low (21%), and its energies to free an H atom 0.48 eV too high (18%). Some of the measured barriers count from H₂ dissolved in the oxide, which could move that first error by 0.1 eV (6%) either way. Those are all in Si, SiGe, SiC or SiO₂, and no other material's, passivant's or step's energy was checked."], "members": [{"member": "HF", "note": "In HSE06 and r²SCAN the H that is given off ends bonded to Ge11, and not as a free atom.", "HSE06": 0.47, "HISS": 0.62, "LC-ωPBE": 0.88, "r²SCAN": 0.48, "r²SCAN+rVV10": 0.47, "RPBE": 0.32}, {"member": "H₂", "note": "In HSE06 and r²SCAN the H that is given off ends bonded to Ge11, and not as a free atom. In r²SCAN another route's start, with the reactants placed otherwise, lies 0.29 eV under this one's, so the barrier from there is that much higher.", "HSE06": 0.12, "HISS": 0.2, "LC-ωPBE": 0.36}, {"member": "H₂O", "note": "In HSE06 and r²SCAN the end lies under 0.03 eV below the top, and so is hardly a minimum. In HSE06 the path from the end has to climb at least 0.54 eV out of a well past the top, which is more than its barrier. So no rate is given that way. In HSE06 the path passes a well of at least 0.54 eV, so it is more than one step, and only one of its tops was climbed. In r²SCAN the path from the end has to climb at least 0.56 eV out of a well past the top, which is more than its barrier. So no rate is given that way. In r²SCAN the path passes a well of at least 0.56 eV, so it is more than one step, and only one of its tops was climbed.", "HSE06": 0.01, "HISS": 0.06, "LC-ωPBE": 0.09, "r²SCAN": 0.01, "r²SCAN+rVV10": 0.02, "RPBE": 0.0}, {"member": "NH₃", "note": "In HSE06 and r²SCAN the step between the relaxed ends differs from its name, as Ge6–N194 is bonded at both ends. In HSE06 and r²SCAN the H that is given off ends bonded to Ge128, and not as a free atom. In HSE06 and r²SCAN the program warned that an end may lie above its minimum, which would make the barrier from it too low. In HSE06 and r²SCAN an atom over 5 Å away moves by over 0.4 Å between the ends, so the energies may include a change in the stack itself.", "HSE06": 1.12, "HISS": 1.33, "LC-ωPBE": 1.52, "r²SCAN": 1.06, "r²SCAN+rVV10": 1.04, "RPBE": 0.9}], "agreement": {"margin": 0.05, "all methods": {"on_each_member's_sign": {"agree": 3, "disagree": 0, "too_close_to_tell": 1}, "on_each_pair's_order": {"agree": 6, "disagree": 0}}, "HISS against HSE06": {"on_each_member's_sign": {"agree": 3, "disagree": 0, "too_close_to_tell": 1}, "on_each_pair's_order": {"agree": 6, "disagree": 0}, "mean_difference": 0.122, "mean_absolute_difference_as_percent_of_the_mean_size": 28.5, "mean_absolute_difference_in_changes_between_members_as_percent_of_their_mean_size": 14.9}, "LC-ωPBE against HSE06": {"on_each_member's_sign": {"agree": 3, "disagree": 0, "too_close_to_tell": 1}, "on_each_pair's_order": {"agree": 6, "disagree": 0}, "mean_difference": 0.282, "mean_absolute_difference_as_percent_of_the_mean_size": 65.7, "mean_absolute_difference_in_changes_between_members_as_percent_of_their_mean_size": 31.2}, "r²SCAN against HSE06": {"on_each_member's_sign": {"agree": 2, "disagree": 0, "too_close_to_tell": 1}, "on_each_pair's_order": {"agree": 3, "disagree": 0}, "mean_difference": -0.0167, "mean_absolute_difference_as_percent_of_the_mean_size": 4.4, "mean_absolute_difference_in_changes_between_members_as_percent_of_their_mean_size": 6.3}, "r²SCAN+rVV10 against HSE06": {"on_each_member's_sign": {"agree": 2, "disagree": 0, "too_close_to_tell": 1}, "on_each_pair's_order": {"agree": 3, "disagree": 0}, "mean_difference": -0.0233, "mean_absolute_difference_as_percent_of_the_mean_size": 5.6, "mean_absolute_difference_in_changes_between_members_as_percent_of_their_mean_size": 8.1}, "RPBE against HSE06": {"on_each_member's_sign": {"agree": 2, "disagree": 0, "too_close_to_tell": 1}, "on_each_pair's_order": {"agree": 3, "disagree": 0}, "mean_difference": -0.127, "mean_absolute_difference_as_percent_of_the_mean_size": 23.8, "mean_absolute_difference_in_changes_between_members_as_percent_of_their_mean_size": 18.9}}}, {"quantity": "the top's height over the separated reactants, with the site neutral, any molecule in the gas and any carrier at the band edge of Ge, in eV", "methods_and_checks": ["Plane-wave PAW DFT, with waves that fade out about a cutoff of 510 eV and end at 561, the one k-point (¼, ¼, ¼) and 0.01 eV of Gaussian smearing. A learned potential proposed each route, and r²SCAN and HSE06 each relaxed its ends and its elastic band, unless a member's note says otherwise. The other hybrids are single points on HSE06's path, and the other functionals on r²SCAN's. Each member has its own lowest route, so the partner atoms can differ, as well as what the series changes. A route has a start and an end. Each is this route's own local minimum, with the reactants or the products side by side, and their lowest form can lie well under it. A site alone was relaxed once from the clean stack's structure, with no search for lower forms. Against 10 measured activation energies of H₂'s reaction with dangling bonds and of the H's loss, with zero-point terms, HSE06 was 0.35 eV off on average (16% of their size). That missed our marks, but beat predicting no change between like cases. The others' mean misses were: HISS 0.36 eV (17%), r²SCAN 0.39 eV (18%). At the Si and Ge of a channel, its barriers counted from H₂ in the gas were on average 0.33 eV too low (21%), and its energies to free an H atom 0.48 eV too high (18%). Some of the measured barriers count from H₂ dissolved in the oxide, which could move that first error by 0.1 eV (6%) either way. Those are all in Si, SiGe, SiC or SiO₂, and no other material's, passivant's or step's energy was checked."], "members": [{"member": "HF", "note": "In HSE06 and r²SCAN the H that is given off ends bonded to Ge11, and not as a free atom.", "HSE06": 1.54, "HISS": 1.65, "LC-ωPBE": 1.76, "r²SCAN": 1.23, "r²SCAN+rVV10": 1.08, "RPBE": 1.72}, {"member": "H₂", "note": "In HSE06 and r²SCAN the H that is given off ends bonded to Ge11, and not as a free atom. In r²SCAN another route's start, with the reactants placed otherwise, lies 0.29 eV under this one's, so the barrier from there is that much higher.", "HSE06": 1.12, "HISS": 1.2, "LC-ωPBE": 1.35, "r²SCAN": 1.01, "r²SCAN+rVV10": 0.92, "RPBE": 1.34}, {"member": "H₂O", "note": "In HSE06 and r²SCAN the end lies under 0.03 eV below the top, and so is hardly a minimum. In HSE06 the path from the end has to climb at least 0.54 eV out of a well past the top, which is more than its barrier. So no rate is given that way. In HSE06 the path passes a well of at least 0.54 eV, so it is more than one step, and only one of its tops was climbed. In r²SCAN the path from the end has to climb at least 0.56 eV out of a well past the top, which is more than its barrier. So no rate is given that way. In r²SCAN the path passes a well of at least 0.56 eV, so it is more than one step, and only one of its tops was climbed.", "HSE06": 1.74, "HISS": 1.67, "LC-ωPBE": 1.53, "r²SCAN": 1.44, "r²SCAN+rVV10": 1.22, "RPBE": 2.29}, {"member": "NH₃", "note": "In HSE06 and r²SCAN the step between the relaxed ends differs from its name, as Ge6–N194 is bonded at both ends. In HSE06 and r²SCAN the H that is given off ends bonded to Ge128, and not as a free atom. In HSE06 and r²SCAN the program warned that an end may lie above its minimum, which would make the barrier from it too low. In HSE06 and r²SCAN an atom over 5 Å away moves by over 0.4 Å between the ends, so the energies may include a change in the stack itself.", "HSE06": 1.54, "HISS": 1.5, "LC-ωPBE": 1.29, "r²SCAN": 1.26, "r²SCAN+rVV10": 1.01, "RPBE": 2.21}], "agreement": {"margin": 0.05, "all methods": {"on_each_member's_sign": {"agree": 4, "disagree": 0}, "on_each_pair's_order": {"agree": 3, "disagree": 3}}, "HISS against HSE06": {"on_each_member's_sign": {"agree": 4, "disagree": 0}, "on_each_pair's_order": {"agree": 4, "disagree": 0, "too_close_to_tell": 2}, "mean_difference": 0.02, "mean_absolute_difference_as_percent_of_the_mean_size": 5.1, "mean_absolute_difference_in_changes_between_members_as_percent_of_their_mean_size": 35.5}, "LC-ωPBE against HSE06": {"on_each_member's_sign": {"agree": 4, "disagree": 0}, "on_each_pair's_order": {"agree": 3, "disagree": 2, "too_close_to_tell": 1}, "mean_difference": -0.0025, "mean_absolute_difference_as_percent_of_the_mean_size": 15.3, "mean_absolute_difference_in_changes_between_members_as_percent_of_their_mean_size": 100.5}, "r²SCAN against HSE06": {"on_each_member's_sign": {"agree": 4, "disagree": 0}, "on_each_pair's_order": {"agree": 5, "disagree": 0, "too_close_to_tell": 1}, "mean_difference": -0.25, "mean_absolute_difference_as_percent_of_the_mean_size": 16.8, "mean_absolute_difference_in_changes_between_members_as_percent_of_their_mean_size": 33.3}, "r²SCAN+rVV10 against HSE06": {"on_each_member's_sign": {"agree": 4, "disagree": 0}, "on_each_pair's_order": {"agree": 5, "disagree": 0, "too_close_to_tell": 1}, "mean_difference": -0.427, "mean_absolute_difference_as_percent_of_the_mean_size": 28.8, "mean_absolute_difference_in_changes_between_members_as_percent_of_their_mean_size": 56.5}, "RPBE against HSE06": {"on_each_member's_sign": {"agree": 4, "disagree": 0}, "on_each_pair's_order": {"agree": 5, "disagree": 0, "too_close_to_tell": 1}, "mean_difference": 0.405, "mean_absolute_difference_as_percent_of_the_mean_size": 27.3, "mean_absolute_difference_in_changes_between_members_as_percent_of_their_mean_size": 96.8}}}]}